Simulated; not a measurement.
{"formula": "ZnSb2O6", "space_group": "P4_2/mnm", "property": "the gap in a hybrid that is tuned to an exact condition in this crystal", "method": {"name": "an optimally tuned hybrid, starting from the crystal as relaxed in r²SCAN", "program": "Our DFT code; Quantum ESPRESSO 7.5 and the patched development version 8.0dev_s227 for the tuning; Wannier90 4.0.3", "run_in": "an optimally tuned hybrid with spin–orbit coupling", "in_general": "It is a PBE-based variant of Wing et al.'s hybrid (arXiv:2012.03278). Exact exchange has a share 1/ε∞ at long range. At short range it is tuned until removing an electron from a valence Wannier function costs its level's depth. Elements beyond Ni bring spin–orbit coupling. On 16 simple solids' measured cells, ours missed measured gaps by 0.13 eV on average, 0.4 at worst, allowing for omitted zero-point motion. Quantum ESPRESSO gives the energies, Wannier90 the function, pydefect the images' term and our DFT code the bands. Our own scripts find the share and the function's level and spread, and take spin–orbit coupling and off-mesh edges from a simpler hybrid.", "caveats": ["With r²SCAN's permittivity in place of a hybrid's, this version's gaps lay 0.1 eV under the published method's on average in 16 solids, and 0.3 eV under at most."]}, "notes": ["The crystal as relaxed in r²SCAN was calculated, with no atom moved, in a hybrid based on PBE whose share of exact exchange changes smoothly with the distance between electrons, from one value to another, and is half-way at 1.3 Å. That distance, set by a range parameter of 0.2 per bohr, is held fixed. Quantum ESPRESSO and Wannier90 tuned the share, and our DFT code gave the bands."], "values": {"band_gap_by_the_optimally_tuned_hybrid_in_eV": 3.48, "excess_of_the_least_direct_gap_over_the_band_gap_by_the_optimally_tuned_hybrid_in_eV": 0, "tuned_share_of_exact_exchange_at_short_range_in_%": 25.9, "spread_of_the_Wannier_function_that_it's_tuned_on_in_Å²": 0.82}, "structure": {"cell": {"a": 4.682, "c": 9.294}, "sites": [["Zn", "2a", 0, 0, 0], ["Sb", "4e", 0, 0, 0.3322], ["O", "4f", 0.3111, 0.3111, 0], ["O", "8j", 0.3007, 0.3007, 0.3267]], "relaxed_in": "r²SCAN", "starting_structure": "a measured one from the Crystallography Open Database"}, "notes_on_the_results": {"notes": ["At long range the share is 23.7%, the inverse of the electronic permittivity, which by perturbation theory in r²SCAN is 4.21, the mean of the principal values 4.10, 4.10 and 4.44.", "The share at short range was tuned on a Wannier function of the topmost isolated valence bands (23 per formula unit). Of the functions nearest to O, which make up 91% of the levels near the valence top, it had the highest mean level in a first trial. Its centre is at O, and its spread is 0.82 Å².", "In exact theory, taking an electron out of the highest filled level costs just that level's depth. A solid's bands are too spread out to show whether a hybrid obeys this, so it is asked of the function. In a cell of 72 atoms, with 0.53 eV added for the hole's periodic images, taking the electron out cost 0.04 eV more than the depth at a share of 25%, and 0.15 eV less than the depth at a share of 29%. A straight line through those gives the tuned share, 25.9%. An error of a tenth in the images' term would move that by 1.1 points.", "Band gap in the tuned hybrid, with spin–orbit coupling: 3.48 eV, direct, at Γ. Without the coupling the band gap is the same."]}, "run_times": {"this_calculation": ["Our DFT code, r²SCAN DFPT permittivity and Born charges with their ground state (18 atoms, 64 k-points, further k-points of its own for the field's response): 34 s on 16 vCPUs (AMD EPYC).", "pydefect, image-charge correction: 1 s on 4 vCPUs (AMD EPYC).", "Our DFT code, PBE0 single point with band energies (18 atoms, 75 k-points, bands at 6 k-points): 3.1 min on 16 vCPUs (Intel Xeon).", "Our DFT code, range-separated hybrid single point (18 atoms, 75 k-points): 40 s on 16 vCPUs (Intel Xeon).", "Our DFT code, r²SCAN+SOC single point with band energies (18 atoms, 36 k-points, with a search for the band edges over many further k-points): 8 s on 16 vCPUs (AMD EPYC).", "Our DFT code, PBE0+SOC single point with band energies (18 atoms, 75 k-points, bands at 1 k-point): 2.3 min on 32 vCPUs (AMD EPYC)."]}}